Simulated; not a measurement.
{"formula": "TiGa3", "space_group": "I4/mmm", "property": "relaxed structure and formation energy", "method": {"name": "r²SCAN", "program": "dft", "known_error": "On alloys and other crystals with few anions or none in our tests, it missed measured formation enthalpies by 0.05 eV per atom and volumes by 1.5% on average."}, "notes": ["A learned potential took the relaxation's first steps, and DFT finished it. No distortion of lower symmetry was looked for, except any that an order of spins or orbitals brings, so the crystal may be unstable against one.", "The hull is built from a list of measured and predicted phases of these elements, in the same method. Most of those were relaxed by a learned potential and then loosely by DFT, which in a few left the potential's cell as it was.", "In our tests the cohesive energies of 22 transition metals missed by 0.4 eV per atom on average, and a compound carries its elements' errors in proportion.", "The states at the Fermi level are averaged over about 0.1 eV.", "A label such as Ga1 counts that element's sites, in the structure's order.", "The formation energy is relative to ω-Ti (lower in r²SCAN than its usual form) and α-Ga.", "The relaxed crystal is itself among the listed phases, one from the Materials Project."], "values": {"formation_energy_eV_per_atom": -0.398, "energy_above_hull_meV_per_atom": 0, "cohesive_energy_eV_per_atom": 3.7, "band_gap_eV": 0.0, "states_at_fermi_level_per_eV_per_atom": 0.33, "unenhanced_sommerfeld_coefficient_mJ_per_K2_per_mol_of_atoms": 0.77, "density_g_per_cm3": 6.91, "volume_Å3_per_atom": 15.44, "magnetic_order": "none", "dimensions_of_bonding": 3, "is_polar": false, "nearest_neighbours_Å": {"Ga–Ga": 2.66, "Ti–Ga": 2.66}, "neighbours": {"Ti": "12 Ga (4 at 2.66 and 8 at 2.88 Å) [cuboctahedron]", "Ga1": "4 Ti at 2.66 Å and 8 Ga at 2.88 Å [cuboctahedron]", "Ga2": "8 Ga (4 at 2.66 and 4 at 2.88 Å) and 4 Ti at 2.88 Å [cuboctahedron]"}, "shortest_distances_of_other_pairs_Å": {"Ti–Ti": 3.76}, "lowest_mixture_of_other_formulas": [{"formula": "TiGa2", "space_group": "I4_1/amd", "share_of_atoms": 0.75, "formation_energy_eV_per_atom": -0.483, "structure_is_from": "the Materials Project"}, {"formula": "Ga", "share_of_atoms": 0.25}], "energy_above_that_mixture_meV_per_atom": -35}, "measured": ["Measured at an unlisted temperature: a = 3.795 Å and c = 8.748 Å (Dopov. Nats. Akad. Nauk. Ukr., page 132, 2003; COD 1533859). The relaxed volume is 1.9% smaller.", "Measured: Sommerfeld coefficient 0.9 mJ/(K²·mol of atoms) (tetragonal).", "Measured: band gap 0 eV (tetragonal, a metal, no gap).", "Measured: volume 15.67 Å³/atom (diffraction).", "Measured: volume 15.75 Å³/atom (diffraction)."], "structure": {"cell": {"a": 3.761, "c": 8.733}, "sites": [["Ti", "2a", 0, 0, 0], ["Ga", "2b", 0, 0, 0.5], ["Ga", "4d", 0, 0.5, 0.25]], "relaxed_in": "r²SCAN", "before_relaxation": {"source": "a measured one from the Crystallography Open Database", "space_group": "I4/mmm", "cell": {"a": 3.795, "c": 8.748}, "sites": [["Ti", "2a", 0, 0, 0], ["Ga", "2b", 0, 0, 0.5], ["Ga", "4d", 0, 0.5, 0.25]]}}, "notes_on_the_results": {"notes": ["Another structure of this formula, in space group I4/mmm too, lies 5 meV per atom above the crystal, which counts as a tie, and has nearly the same volume.", "No lower state came from starting with parallel or opposed spins."]}, "run_times": {"relaxation_and_ground_state": ["r²SCAN single point, 7 runs: from 3 s (4 atoms, 512 k-points, light settings) to 43 s (8 atoms, 256 k-points, spin-polarised, light settings) on 4 vCPUs, summing to 2.0 min.", "r²SCAN relaxation (4 atoms, 600 k-points, 4 steps): 16 s on 4 vCPUs (Intel Xeon).", "r²SCAN relaxation (4 atoms, 3,888 k-points, 5 steps): 28 s on 16 vCPUs (AMD EPYC).", "r²SCAN single point with band energies (4 atoms, 864 k-points, bands at 336 k-points): 9 s on 4 vCPUs (AMD EPYC).", "Together these used 17 vCPU-minutes."]}}